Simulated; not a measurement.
{"formula": "Ti4SiP", "space_group": "P4/mcc", "property": "orbital make-up of the electronic states", "method": {"name": "r²SCAN, with Löwdin's projections of the states", "program": "our DFT code", "known_error": "In our tests on 61 crystals, our DFT code and VASP agreed within 0.05 eV on a centre and 1 point on a share nine times in ten, but another choice of orbitals often changes a share by 10 to 60% of itself, and typically moves a centre by 0.1 eV, or by 0.3 for an early metal's d and 0.7 for a metal's p."}, "notes": ["Our DFT code projects the states on free atoms' orbitals, made orthogonal by Löwdin's method, and our own script averages over energy, so counts and shares are approximate.", "A shell's centre is the mean energy of the middle 80% of its filled states, over all its element's atoms, and its marks are the means around their 10% and 90% points. Its count includes its share of the bonds, so a formally empty shell has one too.", "Energies are from the Fermi level, and states are counted down to −17 eV. A shell may have gaps between its marks, so its centre is a mean and needn't be a level. Weight in a distant band can pull a mark far out, and the centre too.", "Densities of states are of both spins, and are converged to about 5%, except beside narrow peaks and in dips. Those at the Fermi level are averaged over about 0.1 eV, so beside a steep edge they take in its tail.", "The rest of the states lies in shells that aren't named, such as most elements' outer s, or in no orbital, as between the atoms. Most metals' empty p shells aren't projected on, so their neighbours' counts and shares take in part of that weight."], "values": {"filled_shells": {"Ti 3d": {"electrons_per_atom": 3.0, "centre_eV": -1.56, "lower_mark_eV": -4.6, "upper_mark_eV": -0.5}, "Si 3p": {"electrons_per_atom": 3.1, "centre_eV": -3.57, "lower_mark_eV": -7.3, "upper_mark_eV": -1.5}, "P 3p": {"electrons_per_atom": 3.7, "centre_eV": -4.83, "lower_mark_eV": -8.1, "upper_mark_eV": -2.6}}, "states_at_the_fermi_level_per_eV_per_atom": 0.46, "mean_states_per_eV_per_atom_in_ranges_from_the_fermi_level": {"−1.5 to 0 eV": 0.98, "−0.3 to 0 eV": 0.41, "0 to 0.3 eV": 0.58, "0 to 1.5 eV": 0.8}, "shares_at_the_fermi_level_percent": {"Ti 3d": 87, "Si 3p": 2, "P 3p": 2, "the rest": 9}, "states_at_the_fermi_level_per_eV_per_atom_of_its_element": {"Ti 3d": 0.61, "Si 3p": 0.058, "P 3p": 0.051}}, "structure": {"cell": {"a": 6.03, "c": 4.937}, "sites": [["Ti", "8m", 0.1599, 0.3473, 0], ["Si", "2a", 0, 0, 0.25], ["P", "2c", 0.5, 0.5, 0.25]], "relaxed_in": "r²SCAN", "starting_structure": "a calculated one from the Alexandria database"}, "ground_state": {"method": "r²SCAN", "program": "our DFT code", "energy_above_hull_meV_per_atom": 71, "magnetic_order": "none"}, "notes_on_the_results": {"notes": ["Within 1.5 eV of the Fermi level the density of states, per eV and atom and averaged over about 0.1 eV, is highest (1.85) at −1.00 eV. It stays above half of that from −1.53 to −0.63 eV, which reaches beyond those 1.5 eV. Within 1.5 eV of the Fermi level it is lowest (0.39) at −0.10 eV."]}, "run_times": {"this_property": ["Our DFT code, r²SCAN single point with density of states (12 atoms, 252 k-points, 1,573-point k-mesh for the density of states): 14 s on 16 vCPUs (AMD EPYC)."]}}